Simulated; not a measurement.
{"formula": "CaLa4Zn", "space_group": "P4/mmm", "property": "altermagnetism and spin splitting", "method": {"name": "r²SCAN", "program": "dft", "known_error": "Its classing of a given order agreed with a second analysis for all 137 antiferromagnets in our tests, so it is as sure as the calculated order and structure."}, "notes": ["The remaining notes are on the crystal's structure and ground state.", "r²SCAN can give a metal moments that are too large, or that the real one lacks, and can choose the wrong order."], "caution": "The crystal's structure or ground state is in some doubt; see the notes after the results.", "values": {"is_altermagnet": false, "largest_spin_moment_within_a_sphere_μB": 0.09}, "structure": {"cell": {"a": 3.807, "c": 14.657}, "sites": [["Ca", "1a", 0, 0, 0], ["La", "2g", 0, 0, 0.3759], ["La", "2h", 0.5, 0.5, 0.1982], ["Zn", "1d", 0.5, 0.5, 0.5]], "relaxed_in": "r²SCAN", "starting_structure": "a calculated one from the Alexandria database"}, "ground_state": {"method": "r²SCAN", "program": "dft", "energy_above_hull_meV_per_atom": 29, "magnetic_order": "antiferromagnetic"}, "notes_on_the_results": {"notes": ["In the calculated order, spins are opposed in all of the La1–La1 pairs at 3.64 Å and in half of the La1–La2 pairs at 3.75 Å. An element's sites are numbered as they come in the structure. The real crystal's pattern can be another.", "It isn't an altermagnet, since a translation takes one spin's atoms to the other's, which makes the two spins' bands the same at every k-point. None of the orders that were searched is one.", "The remaining notes are on the crystal's structure and ground state.", "In its magnetic order, a distortion strains the crystal by up to 0.4%, which is averaged out in the structure that is given."]}}